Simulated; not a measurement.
{"property": "adsorption energy", "adsorbate": "N", "adsorbate_name": "nitrogen atom", "adsorbate_formula": "N", "surface": "bare bixbyite Y₂O₃(111)", "series": ["Adsorption of single atoms on bare bixbyite Y₂O₃(111), changing the element", "Adsorption of NHx on bare bixbyite Y₂O₃(111), changing the number of H", "Adsorption of N on bare oxides, changing the oxide", "Adsorption of N on bixbyite Y₂O₃(111), changing how the surface is ended"], "definition": "The energy of the slab with one adsorbate, less those of the relaxed clean slab and the free adsorbate, so that a negative one means binding. It has no zero-point, thermal or spin–orbit term.", "method": "Plane-wave PAW DFT, with a dipole correction and Gaussian smearing of 0.01 eV, extrapolated to none. r²SCAN+rVV10 relaxed the slabs at a cutoff of 570 eV with the Γ point. rev-vdW-DF2, RPBE-D3, HSE06-D3 and ωB97M-V are self-consistent single points on those structures, at 510 eV (570 for ωB97M-V). D3 is the dftd3 library's, with zero damping for RPBE and Becke–Johnson damping for HSE06. The free adsorbate is in a box, at Γ. The DFT code's cutoffs are the middle of a smooth edge, and its single points have its search for lower electronic states. Its runs with the adsorbate are spin-polarised, with the total moment held.", "slab": "The slab was cut from the bulk crystal, with 3 trilayers, of which the lowest is held. Its back is bare and relaxed. Its cell has 72 O and 48 Y, and one adsorbate on one side, which is 0.52 per nm².", "search": "The learned potential PET-MAD with D3 proposed poses from 64 starts and 8 further moves. DFT took a few steps in 20 trials, starting with 1 or 3 unpaired electrons, and went on to relax 4. The search didn't look for reactions with the surface or for sites beneath it, which may lie lower. Starts were put in contact, so a barrier may lie between the gas and a structure here.", "known_errors": "Against 25 measured energies of small molecules on bare MgO, TiO₂ and ZnO, r²SCAN+rVV10 passed our check. It missed them by 0.12 eV on average (20% of their mean), always binding too strongly, and changes between like cases by 0.08 eV (23%). The other methods' errors in the energies were 9% in rev-vdW-DF2, 17% in RPBE-D3, 24% in HSE06-D3 and 19% in ωB97M-V. None of those adsorbates was a radical or a reactive fragment, so this case counts as unchecked. In 76 adsorptions of molecules on silicon and, less often, its oxide and nitride, mostly weak ones, the mean differences from our values corrected to CCSD(T) were 8% (0.05 eV) for r²SCAN+rVV10, 10% for rev-vdW-DF2, 12% for ωB97M-V, 15% for RPBE-D3 and 17% for HSE06-D3. In 70 random cases, two searches that were at least as thorough as this one differed by over 0.05 eV in five (by up to 1.2 eV, or about 50%), and in a sixth only one of them found a minimum with the molecule whole. So a lower structure is missed in a few per cent or more. In 25 cases, 1.3 to 2 times the area moved the energy by 0.02 eV on average (1%), and 0.19 at most. In 27 cases on nine crystalline faces, a slab half as thick again moved it by 0.01 eV on average (1%) and 0.08 at most, but on rutile TiO₂(110) the thickness moved it by up to 0.3 eV (12%).", "adsorption_energy_eV": {"r²SCAN+rVV10": -1.94, "rev-vdW-DF2": -2.21, "RPBE-D3": -1.99, "HSE06-D3": -2.0, "ωB97M-V": -1.83}, "the_same_from_half_of_N2_eV": {"r²SCAN+rVV10": 2.85, "rev-vdW-DF2": 2.95, "RPBE-D3": 3.06, "HSE06-D3": 2.91, "ωB97M-V": 3.18}, "in_r²SCAN+rVV10": {"geometry": {"about": "A bond here is a distance within 0.4 Å of the sum of two covalent radii, or 0.3 Å with H.", "binding": "It is bonded to 1 O and 2 Y of the surface.", "bonds_to_the_surface": {"adsorbate N to surface Y (which had bonds to 5 O)": {"ang": [2.35, 2.38], "bond_index_ICOBI": [0.47, 0.43]}, "adsorbate N to surface O (which had bonds to 4 Y)": {"ang": [1.42], "bond_index_ICOBI": [1.15]}}, "height_of_its_lowest_N_over_the_outermost_O_ang": -0.15, "largest_move_in_the_slab_but_for_H_ang": {"Y": 0.13}, "shortest_distance_to_its_periodic_images_ang": 14.97}, "parts_of_the_energy_eV": {"straining_the_slab": 0.42, "joining_the_two_in_those_shapes": -2.36}, "rVV10's_term_within_the_whole_eV": -0.09, "bader_charges_e": {"net_on_the_adsorbate's_atoms": -0.55, "at_its_closest_bonds_before_and_after": {"surface Y (which had bonds to 5 O)": [2.17, 2.15], "surface O (which had bonds to 4 Y)": [-1.5, -0.97]}}, "shift_of_the_vacuum_level_on_adsorption_eV": 0.18, "moments_muB": {"free_adsorbate": 3.0, "clean_slab": 0.0, "slab_with_the_adsorbate": 1.0, "of_which_on_the_adsorbate_by_hirshfeld": 0.71}, "vibrations": {"about": "Harmonic and unscaled. The slab is fixed but for atoms bonded to the adsorbate (unless 6.5 or more times as heavy as their partner), so some modes are partly the slab's. The zero-point change is with all of it fixed. The adsorbed list has only modes with over 12% of their kinetic energy on the adsorbate. Modes against the surface are rough, and those under 100 cm⁻¹ aren't listed.", "adsorbed_per_cm": [921], "change_of_zero_point_energy_on_adsorption_eV": 0.08}, "other_relaxed_structures": [{"binding": "It is bonded to 1 O and 3 Y of the surface.", "closest_bonds": ["adsorbate N to surface Y (which had bonds to 5 O), 2.28 Å", "adsorbate N to surface Y (which had bonds to 5 O), 2.33 Å"], "energy_from_the_same_zero_eV": -1.9}], "structure": {"about": "In Å, from the slab's nearest atom, with z along the outward normal.", "cell_ang": [[14.966, 0.0, 0.0], [-7.483, 12.961, 0.0], [0.0, 0.0, 25.0]], "adsorbate": ["N 0.61 0.39 1.23"], "nearest_atoms_of_the_slab": ["O 0.00 0.00 0.00", "Y 1.98 -1.22 0.21", "Y -0.42 2.39 0.42", "O -2.30 1.40 0.89", "O 3.35 0.40 -0.43", "O 1.67 3.02 -0.27", "Y -2.29 -0.64 0.14", "Y 0.01 0.23 -2.49", "O 1.65 -1.26 -2.03", "Y 3.75 2.41 0.52", "O -0.63 2.30 -1.83"]}}, "orbital_levels_from_the_vacuum_eV": {"about": "A thin slab's edges differ from a thick crystal's, and may be those of either face. An empty level within 1.2 eV of the vacuum is left out.", "r²SCAN+rVV10": {"clean_slab_over_the_whole_zone": {"highest_filled": -5.7, "lowest_empty": -2.19}, "free_adsorbate": {"highest_filled": -8.85, "lowest_empty": -3.11}, "with_the_adsorbate_on_the_mesh": {"highest_filled": -5.28, "lowest_empty": -3.26, "shares_of_those_on_the_adsorbate": [0.56, 0.65]}}, "HSE06": {"clean_slab_over_the_whole_zone": {"highest_filled": -6.37, "lowest_empty": -1.99}, "free_adsorbate": {"highest_filled": -9.79, "lowest_empty": -2.74}, "with_the_adsorbate_on_the_mesh": {"highest_filled": -5.96, "lowest_empty": -2.75, "shares_of_those_on_the_adsorbate": [0.57, 0.65]}}}, "runs_below": "They are those on the slab with its adsorbate, and any that ran out of memory. The references' had like inputs, and are left out with their warnings. The first steps were stopped after six on purpose, which the DFT code can call a failure.", "run_times": ["search for poses with the learned potential PET-MAD-S 1.6.0 and D3 (121 atoms): 809 s on 16 vCPUs (AMD EPYC).", "r²SCAN+rVV10 first steps from several poses in the DFT code, 5 runs (121 atoms): 925 to 1,387 s each on 8 vCPUs (AMD EPYC).", "r²SCAN+rVV10 relaxation, 2 runs (121 atoms): 128 to 191 s each on 8 vCPUs (AMD EPYC).", "run in the DFT code that needed more memory: 141 s on 8 vCPUs (AMD EPYC).", "r²SCAN+rVV10 forces at displaced structures, for vibrations, in the DFT code (121 atoms): 1,232 s on 16 vCPUs (AMD EPYC).", "r²SCAN+rVV10 single point, 2 runs (121 atoms): 353 to 513 s each on 8 vCPUs (AMD EPYC).", "rev-vdW-DF2 and RPBE single points (121 atoms): 349 s on 8 vCPUs (AMD EPYC).", "HSE06 single point (121 atoms): 32 s on one H200.", "ωB97M-V single point (121 atoms): 96 s on one H200."]}